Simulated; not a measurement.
{"formula": "CaCu2O3", "space_group": "Pmmn", "property": "core-level binding energy in X-ray photoemission", "of": {"line": "O 1s"}, "method": {"name": "HSE06 without the valence electrons' spin–orbit coupling, with a core electron taken out of one atom in a supercell of 96 atoms, and the valence electrons relaxed (ΔSCF)", "program": "our DFT code", "known_error": "In our tests without moments, this calculation in HSE06 missed 25 measured lines of B to Ti by 0.45 eV on average, mostly on the low side."}, "notes": ["The spins were started in the crystal's antiferromagnetic order.", "Counted from the valence band's top, an energy tells as much of that top as of the atom's charge, and a spectrum that is counted from the Fermi level would lie higher.", "The sites of O are numbered as the structure lists them, and a value without a site is the mean over its atoms.", "The energies are the calculation's own, with no measured line to set their scale. In the supercell, our DFT code's search for a lower state of the electrons was off. Satellites, vibrations and surfaces are left out.", "The remaining notes are on the crystal's structure and ground state.", "r²SCAN can choose the wrong magnetic order, or give one to a crystal that really has none."], "caution": "The crystal's structure or ground state is in some doubt; see the notes after the results.", "structure": {"origin_choice": 2, "cell": {"a": 4.046, "b": 10.249, "c": 3.524}, "sites": [["Ca", "2a", 0.25, 0.25, 0.1164], ["Cu", "4e", 0.25, 0.5846, 0.377], ["O", "2b", 0.25, 0.75, 0.1526], ["O", "4e", 0.25, 0.0844, 0.5908]], "relaxed_in": "r²SCAN", "starting_structure": "a calculated one from the Materials Project"}, "values": {"binding_energy_from_the_valence_band_top_eV": 527.07, "binding_energy_from_the_valence_band_top_by_site_eV": {"O1": 526.99, "O2": 527.11}, "counted_from": "the valence band's top"}, "ground_state": {"method": "r²SCAN", "program": "our DFT code", "energy_above_hull_meV_per_atom": 36, "magnetic_order": "antiferromagnetic"}, "notes_on_the_results": {"notes": ["The same calculation in plain r²SCAN gives a mean of 528.76 eV. Part of that difference is the core's own, and alike in all of the element's crystals.", "The hole leaves the supercell charged. Our DFT code adds 0.29 eV for its periodic images, with the electrons' permittivity of 3.9 to 13.4 that it gives in PBEsol+U.", "The remaining notes are on the crystal's structure and ground state.", "An estimate puts this formula's other structure higher. It rests on a stored DFT result in VASP's r²SCAN, shifted by a fit to the scale of our DFT code's r²SCAN. Only the shift depends on a structure that a learned potential relaxed.", "Without a U, the gap in r²SCAN of a compound with moments on an open d shell can be several times too narrow."]}, "run_times": {"this_property": ["Our DFT code, HSE06 single point (24 atoms, 32 k-points, spin-polarised): 51 s on 16 vCPUs (AMD EPYC).", "Our DFT code, PBEsol+U DFPT permittivity and Born charges with their ground state (24 atoms, 112 k-points, further k-points of its own for the field's response, spin-polarised): 2.7 min on 16 vCPUs (AMD EPYC).", "pydefect, image-charge correction: 2 s on 4 vCPUs (AMD EPYC).", "Our DFT code, HSE06 ΔSCF core-level binding energy from a ground state and a core-hole run, 2 runs (96 atoms, 8 k-points, spin-polarised): 2.7 to 2.8 h each on 32 vCPUs (Intel Xeon).", "Our DFT code, r²SCAN single point (24 atoms, 32 k-points, spin-polarised): 18 s on 4 vCPUs (AMD EPYC).", "Our DFT code, r²SCAN ΔSCF core-level binding energy from a ground state and a core-hole run, 2 runs (96 atoms, 8 k-points, spin-polarised): 9.0 to 9.4 min each on 16 vCPUs (AMD EPYC).", "Together these used 184 vCPU-hours."]}}